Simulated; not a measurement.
{"formula": "NbCo2", "space_group": "Fd-3m", "property": "relaxed structure and ground state", "method": {"name": "LAK", "program": "VASP 6.6.1", "in_general": "The crystal is relaxed with density functional theory in VASP, a plane-wave PAW code, using LAK, a meta-GGA functional, with spin. DFT starts from a learned potential's guess (PET-MAD or PET-OMat) where that lies near the starting structure, and from the starting structure too where the guess goes far. A few collinear magnetic orders are tried wherever a moment survives, and the relaxation keeps the starting symmetry unless such an order lowers it. All this is at 0 K, for perfectly ordered crystals, without zero-point energy, spin–orbit coupling, a Hubbard U or long-range dispersion forces. VASP gives the energies, forces and stresses, and our own optimiser moves the atoms and the cell, with the stress corrected for the finite cutoff."}, "structure": {"origin_choice": 2, "cell": {"a": 6.968}, "sites": [["Nb", "8a", 0.125, 0.125, 0.125], ["Co", "16d", 0.5, 0.5, 0.5]], "relaxed_in": "LAK", "starting_structure": "a measured one from the Crystallography Open Database", "before_relaxation": {"space_group": "Fd-3m", "origin_choice": 2, "cell": {"a": 6.774}, "sites": [["Nb", "8a", 0.125, 0.125, 0.125], ["Co", "16d", 0.5, 0.5, 0.5]]}}, "values": {"volume_Å3_per_atom": 14.1, "density_g_per_cm3": 8.28, "formation_energy_eV_per_atom": -0.07, "band_gap_eV": 0.0, "magnetic_order": "ferromagnetic", "net_spin_moment_μB_per_formula_unit": 4.58, "largest_atomic_spin_moment_μB": 2.17}, "measured": ["Measured at an unlisted temperature: a = 6.774 Å (Pargeter and Hume-Rothery, Journal of the Less-Common Metals 12, 366, 1967; COD 1525052). The relaxed volume is 8.8% larger."], "notes_on_the_results": {"notes": ["Relaxed NbCo₂: space group Fd-3m, 6 atoms in the primitive cell, 14.10 Å³ per atom, 8.28 g/cm³", "Neighbours: Nb has 12 Co at 2.89 Å and 4 Nb at 3.02 Å. Co has 6 Co at 2.46 Å and 6 Nb at 2.89 Å [icosahedron].", "Formation energy: −0.070 eV per atom, from bcc Nb (space group Im-3m) and ferromagnetic fcc Co (space group Fm-3m; LAK puts this form 66 meV per atom lower than hcp Co).", "Magnetism: ferromagnetic, with a net moment of 4.58 μB per formula unit (μ₀M = 1.262 T). The moments within atomic spheres, whose radii are about 0.4 of each atom's shortest bond and so grow with it, are Nb 0.56, Co 2.17 μB.", "This is the lowest state found from seven collinear starts. On the structure relaxed from parallel spins, rougher runs with fewer k-points give the states these energies in meV per Co, by the share of Co–Co pairs that are opposed: parallel, 0; 1/4 at 2.46 Å and half at 4.27 Å, +176; 1/3 at 2.46 Å and 2/3 at 4.27 Å, +238; 2/3 at 2.46 Å and 2/3 at 4.27 Å, +238. With each relaxed and with the full k-points, the best other state lies 126 meV per Co higher. The list leaves out further states, from +266 up.", "Band gap (LAK): none, so it is a metal. The density of states at the Fermi level, averaged over about 0.1 eV, is 1.35 per eV per atom. Its spin polarisation is 48%, in favour of the minority spin."]}, "run_times": {"this_calculation": ["VASP, LAK single point, 10 runs: from 2.3 min (6 atoms, 4×4×4 k-mesh, spin-polarised, light settings) to 30 min (12 atoms, 216 k-points, spin-polarised, light settings) on 4 vCPUs (AMD EPYC), summing to 95 min.", "VASP, LAK single point, 2 runs (12 atoms, 256 k-points, spin-polarised): 15 min (light settings) and 19 min on 16 vCPUs (AMD EPYC).", "The learned potential PET-OMat, finite-difference Hessian to precondition DFT's relaxation, 5 runs: from 9 s to 10 s (both of those: 6 atoms) on 4 vCPUs (AMD EPYC), summing to 48 s.", "VASP, LAK relaxation, 5 runs (spin-polarised): from 8.2 min (6 atoms, 8×8×8 k-mesh, 3 steps) to 51 min (12 atoms, 108 k-points, 10 steps) on 16 vCPUs (AMD EPYC), summing to 97 min.", "VASP, LAK single point with band energies (6 atoms, 8×8×8 k-mesh, bands at 68 k-points, spin-polarised): 6.0 min on 16 vCPUs (AMD EPYC).", "Together these used 43 vCPU-hours."]}}